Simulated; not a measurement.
{"formula": "FeInVF6", "space_group": "C2", "property": "phonon spectrum", "method": {"name": "harmonic phonons by finite displacements in r²SCAN+U", "program": "Our DFT code for the forces and phonopy 4.13 for the interpolation, with our own scripts for the force constants and sums", "known_error": "In our tests of r²SCAN, 11 of 136 crystals with a measured structure had an imaginary mode, and in 7 crystals whose lowest mode was at 20i to 73i cm⁻¹, VASP's lay within 9 cm⁻¹ of it."}, "notes": ["The force constants are from frozen waves at 6 distinct wavevectors, on a superlattice that is at least 10 Å across.", "The LO–TO splitting is from Born charges and ε∞ found by perturbation theory in our DFT code with PBEsol+U, on the crystal as relaxed in PBEsol+U, with a U of 3.5 eV on Fe and 2.4 eV on V, so the longitudinal modes and the highest frequency are less sure than the rest.", "The optical frequencies at Γ are without the shift of the longitudinal modes.", "The zone's boundary is listed only where a wave doubles the cell.", "The dispersion's lines are in the reciprocal axes of the conventional cell, and run from Γ up to the wave that doubles the primitive cell. A point with * is interpolated, which is least sure for the lowest branches, and can make a real mode imaginary. At ζ = 0 the longitudinal modes have their shift for that direction.", "A negative frequency is an imaginary one.", "Wavevectors q are in the reciprocal axes of the conventional cell. After ≡ comes the shortest equivalent one.", "The remaining notes are on the crystal's structure and ground state.", "In our tests on five chlorides and bromides, the gap in r²SCAN with a U was up to 1.5 eV too narrow. We have tested no fluoride, whose gap may be several eV too narrow.", "r²SCAN+U can choose the wrong magnetic order, or give one to a crystal that really has none."], "caution": "Some of these results are doubtful; see the notes after them.", "values": {"has_imaginary_modes": true, "most_imaginary_frequency_cm-1": -145, "most_imaginary_at": "q = (1, 0, 0) ≡ (0, 1, 0)", "highest_frequency_cm-1": 572, "optical_frequencies_at_gamma_cm-1": [-137, 51, 58, 77, 98, 105, 110, 157, 163, 192, 198, 238, 245, 266, 266, 325, 347, 369, 384, 408, 454, 474, 498, 502], "highest_longitudinal_frequency_at_gamma_cm-1": 572, "frequencies_at_zone_boundary_cm-1": {"q = (1, 0, 0) ≡ (0, 1, 0)": [-145, 38, 43, 45, 52, 63, 76, 107, 135, 145, 147, 157, 169, 221, 222, 266, 281, 289, 305, 367, 387, 395, 406, 447, 493, 505, 536], "q = (1/2, 1/2, 1/2)": [-141, 32, 36, 42, 58, 68, 91, 108, 129, 137, 143, 153, 171, 198, 224, 259, 278, 302, 317, 351, 391, 397, 403, 458, 486, 507, 522], "q = (0, 0, 1/2)": [-111, 37, 41, 44, 47, 62, 92, 101, 102, 124, 152, 172, 193, 202, 249, 251, 265, 279, 332, 342, 376, 384, 407, 462, 466, 501, 562], "q = (1/2, 1/2, 0)": [-78, 28, 39, 46, 55, 69, 78, 108, 121, 144, 149, 157, 174, 190, 228, 260, 291, 302, 312, 344, 386, 393, 416, 454, 479, 508, 546], "q = (1, 0, 1/2) ≡ (0, 1, 1/2)": [-73, 30, 42, 46, 49, 58, 80, 103, 130, 138, 139, 150, 169, 220, 228, 273, 276, 300, 333, 358, 374, 395, 402, 453, 503, 504, 511]}, "dispersion_cm-1": {"(ζ, 0, 0)": {"ζ = 0": [-78, 0, 0, 0, 51, 60, 77, 103, 105, 111, 159, 163, 192, 204, 238, 248, 266, 276, 327, 347, 369, 408, 419, 470, 474, 502, 554], "ζ = 1/2*": [-79, 39, 44, 49, 54, 63, 97, 105, 121, 137, 150, 150, 174, 200, 227, 248, 290, 305, 312, 344, 386, 397, 408, 458, 486, 511, 538], "ζ = 1": [-145, 38, 43, 45, 52, 63, 76, 107, 135, 145, 147, 157, 169, 221, 222, 266, 281, 289, 305, 367, 387, 395, 406, 447, 493, 505, 536]}, "(0, ζ, 0)": {"ζ = 0": [-137, 0, 0, 0, 58, 71, 77, 98, 106, 110, 157, 164, 197, 198, 245, 252, 266, 267, 325, 365, 384, 393, 410, 454, 498, 499, 538], "ζ = 1/2*": [-142, 16, 32, 54, 57, 67, 87, 90, 110, 126, 151, 156, 201, 211, 232, 254, 274, 281, 314, 366, 386, 393, 408, 450, 496, 503, 537], "ζ = 1": [-145, 38, 43, 45, 52, 63, 76, 107, 135, 145, 147, 157, 169, 221, 222, 266, 281, 289, 305, 367, 387, 395, 406, 447, 493, 505, 536]}, "(0, 0, ζ)": {"ζ = 0": [-137, 0, 0, 0, 51, 77, 93, 104, 105, 120, 163, 167, 192, 200, 238, 245, 266, 267, 332, 347, 369, 385, 408, 469, 474, 502, 555], "ζ = 1/4*": [-125, 21, 23, 41, 48, 68, 94, 103, 104, 120, 156, 171, 192, 201, 243, 249, 266, 272, 332, 345, 372, 385, 408, 466, 470, 502, 559], "ζ = 1/2": [-111, 37, 41, 44, 47, 62, 92, 101, 102, 124, 152, 172, 193, 202, 249, 251, 265, 279, 332, 342, 376, 384, 407, 462, 466, 501, 562]}}, "density_of_states": {"bin_width_cm-1": 40, "percent_of_modes": [5, 14, 9, 12, 6, 6, 6, 7, 5, 8, 4, 4, 8, 3, 0], "percent_imaginary": 3.9}, "mean_frequency_cm-1": null, "zero_point_energy_meV_per_atom": null, "vibrational_entropy_J_per_K_mol_atoms": null, "isochoric_heat_capacity_J_per_K_mol_atoms": null}, "structure": {"cell": {"a": 5.362, "b": 9.539, "c": 5.838, "beta": 90.71}, "sites": [["Fe", "2a", 0, 0, 0], ["In", "2b", 0, 0.3372, 0.5], ["V", "2a", 0, 0.6722, 0], ["F", "4c", 0.1288, 0.825, 0.8159], ["F", "4c", 0.1807, 0.5278, 0.8192], ["F", "4c", 0.2087, 0.1491, 0.8087]], "relaxed_in": "r²SCAN+U (U = 2.5 eV on Fe and 1 eV on V)", "starting_structure": "a calculated one from the Alexandria database"}, "ground_state": {"method": "r²SCAN+U", "program": "our DFT code", "energy_above_hull_meV_per_atom": 59, "magnetic_order": "antiferromagnetic"}, "notes_on_the_results": {"notes": ["There are imaginary modes at 6 of the 6 wavevectors that were calculated. The lowest calculated mode is 145i cm⁻¹ at the zone-boundary point q = (1, 0, 0) ≡ (0, 1, 0). It has 66% of its kinetic energy on F, 17% on Fe and 12% on In. F moves furthest. So the crystal would distort at 0 K, unless zero-point motion prevents it. Heat can make such a structure stable, which harmonic phonons can't show.", "The sums over the modes don't count as values, since they need every mode to be real. With every imaginary mode, which is 3.9% of all, taken as a real one of the same size, the sums over the zone give a mean frequency of 236 cm⁻¹, a zero-point energy of 43.9 meV per atom, and at 298 K an entropy of 30.7 and a heat capacity of 21.7 J/(K·mol of atoms). The lowest gap in the spectrum runs from 335 to 342 cm⁻¹.", "The forces are those of its calculated antiferromagnetic order at 0 K."]}, "run_times": {"this_property": ["Our DFT code, r²SCAN+U single point, 131 runs (spin-polarised): from 19 s (18 atoms, 96 k-points) to 2.9 min (36 atoms, 48 k-points) on 16 vCPUs, summing to 3.3 h.", "Our DFT code, PBEsol+U single point, 4 runs (18 atoms, spin-polarised): from 11 s (24 k-points, light settings) to 35 s (36 k-points) on 4 vCPUs (AMD EPYC), summing to 77 s.", "Our DFT code, PBEsol+U search for the lowest filling of the orbitals, 2 runs (18 atoms, 12 k-points, spin-polarised, light settings): 11 to 88 s each on 4 vCPUs (AMD EPYC).", "Our DFT code, PBEsol+U relaxation, 2 runs (18 atoms, spin-polarised): 22 s (147 k-points, 2 steps) and 25 s (36 k-points, 10 steps) on 16 vCPUs (AMD EPYC).", "Our DFT code, PBEsol+U single point with band energies, 2 runs (18 atoms, 147 k-points, spin-polarised): 14 s (bands at 20 k-points) and 29 s (bands at 80 k-points) on 16 vCPUs (AMD EPYC).", "Our DFT code, PBEsol+U DFPT permittivity and Born charges with their ground state (18 atoms, 45 k-points, 96-point k-mesh for the field's response in a reduced basis, spin-polarised): 4.2 min on 16 vCPUs (AMD EPYC).", "phonopy, phonon spectrum and thermal properties from given force constants (9 atoms): 4 s on 4 vCPUs (AMD EPYC).", "phonopy, phonon density of states from given force constants (9 atoms): 2 s on 4 vCPUs (AMD EPYC).", "phonopy, phonon dispersion from given force constants (9 atoms): 1 s on 4 vCPUs (AMD EPYC).", "Together these used 55 vCPU-hours."]}}